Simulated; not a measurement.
{"formula": "Ca2NiRhSi2", "space_group": "P-4m2", "property": "optical response and colour of a metal", "method": {"name": "r²SCAN", "program": "dft", "known_error": "In our tests on 21 metals, its reflectance near 633 nm missed the measured one by 4 percentage points in the median, but by 19 to 28 in copper, TiN and AuAl₂, and in an earlier test by 38 in VN."}, "notes": ["The spectrum is that of independent particles, without local fields or spin–orbit coupling. The free electrons' damping isn't calculated, but taken as 0.1 eV. The transitions between bands are smeared by 0.1 eV, and their lifetimes, which would smooth peaks and dips, are left out.", "A reflectance is a flat surface's at normal incidence, and the colour is that of its mirror reflection in daylight. They and ε are means over polarisations. The film is free-standing and has that mean ε, and the sunlight is AM1.5G. The sphere is far smaller than the wavelength, and a value for a range is a mean over photon energy. The dip is the lowest clear local minimum from 390 to 750 nm, and its place is only rough.", "These are the figures of the magnetic order that is given, and can change much with that order. The plasma energy and colour can be far off if the moments are false.", "The lowest plasmon is taken as the first energy at which ε₁ rises through zero with an ε₂ under 2, or under 5 if that zero is sharp. The strongest peak of energy loss can lie far higher. Over 8 eV ε₁ often grazes zero, so the plasmon can be many eV wide, and another zero could have counted. Its energy hasn't been tested against measurement."], "caution": "The crystal's structure or ground state is in some doubt; see the notes after the results.", "values": {"unscreened_plasma_energy_of_free_electrons_eV": 3.92, "least_unscreened_plasma_energy_over_polarisations_eV": 3.1, "polarisation_of_plasmon_and_onset": "across c", "lowest_plasmon_eV": 14.67, "interband_onset_eV": null, "reflectance_percent": {"450 nm": 37, "550 nm": 50, "633 nm": 52, "650 nm": 51}, "permittivity_at_633_nm": {"ε1": -1.4, "ε2": 16}, "dip_in_reflectance": {"wavelength_nm": 440, "reflectance_percent": 36}, "interband_ε2": {"0.5 eV": 41, "0.75 eV": 30, "1 eV": 19, "1.25 eV": 17, "1.5 eV": 16, "2 eV": 15, "3 eV": 11, "5 eV": 5.7}, "plasmonic_quality_−ε1/ε2_at_633_nm": 0.09, "colour_CIELAB": {"L*": 76, "a*": -4, "b*": 11, "C*": 12}, "sunlight_absorbed_by_an_opaque_piece_percent": 46, "daylight_through_a_10_nm_film_percent": 34, "width_of_hyperbolic_range_eV": 0.0, "absorption_of_a_small_sphere_in_water_um2_per_um3": {"400 to 700 nm": 23, "700 to 1350 nm": 8.2}, "mean_interband_ε2_from_800_to_2500_nm": 24}, "structure": {"cell": {"a": 4.08, "c": 6.843}, "sites": [["Ca", "2g", 0, 0.5, 0.3287], ["Ni", "1a", 0, 0, 0], ["Rh", "1b", 0.5, 0.5, 0], ["Si", "2g", 0, 0.5, 0.8186]], "relaxed_in": "r²SCAN", "starting_structure": "a calculated one from the Open Quantum Materials Database"}, "ground_state": {"method": "r²SCAN", "program": "dft", "energy_above_hull_meV_per_atom": 55, "magnetic_order": "ferromagnetic", "kind_of_order_is_decided_in_this_method": false}, "notes_on_the_results": {"notes": ["The free electrons' plasma energy is 3.92 eV (4.3 across c and 3.1 along c). The plasmon is given for light polarised across c, where the crystal conducts best. That polarisation's ε₁ first rises through zero at 1.75 eV, but with an ε₂ of 13 that is too damped to count as a plasmon. The lowest zero that is sharp, or has little loss, is the plasmon at 14.67 eV.", "Up to 8 eV, the mean ε₂ of the transitions between bands has local peaks of 42 at 0.5 eV and 5.7 at 6.2 eV. For light polarised across c, the ε₂ of the transitions between bands is already over 1 at 0.3 eV, the lowest energy that is looked at, so no onset is given. A clear window, in which it stays under 1 just above the plasmon, is looked for only where the plasmon lies under 5 eV.", "At 633 nm, depending on the polarisation, it reflects 51% across c and 53% along c, a contrast of 2 points.", "Between 0.5 and 5 eV, a small sphere of it in water absorbs with its most prominent peak at 2.64 eV, where its cross-section for each volume is 35 μm² per μm³ and ε is −1.8 + 4.6i for the polarisation that absorbs most. By 5 eV that cross-section has risen further, to 59. The sphere's plasmon needs ε₁ near −3.5 and a small ε₂.", "From 2.95 eV to 4.49 eV, ε₁ is negative for one polarisation and positive for another, and that is the widest of several such stretches. But to count as hyperbolic it has to be larger in size than ε₂ in both, and no such range is 0.05 eV wide. Within that stretch it comes nearest at 3.67 eV, where ε is −2.7 + 5.3i across c and 2.6 + 5.2i along c.", "The remaining notes are on the crystal's structure and ground state.", "The magnetic order is undecided, since the lowest states are too close to rank with confidence. DFT often gives a metal weak moments that the real one lacks, so this one's may not be real."]}, "run_times": {"this_property": ["r²SCAN single point with independent-particle optics (6 atoms, 784 k-points, 196-point k-mesh for the optics, 88 bands, k·p interpolation between the k-points, spin-polarised): 98 s on 4 vCPUs (AMD EPYC)."]}}